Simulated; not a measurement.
{"material": "amorphous As₄₂Se₅₈", "family": "selector and phase-change alloys", "design": {"base": "Se", "second": "As", "second_percent": 42, "third": null, "third_percent": 0, "fourth": null, "fourth_percent": 0}, "nominal_atomic_percent": {"As": 42.0, "Se": 58.0}, "method": "One cell of this glass, which learned potentials quenched from the melt and DFT then relaxed. One cell's values scatter about the glass's. The melts were cooled under a load, which was chosen to bring six trial glasses near their measured densities. So fast a quench leaves more disorder than a real glass has, and the composition may really crystallise or unmix. VASP then calculated the cells in r²SCAN+rVV10 at one k-point, without spin. A cell counts as relaxed if no force is over 0.15 eV/Å. A learned potential proposes how the ions follow a strain or a field, and directions in which it slides are pinned. That can leave one cell's modulus a fifth too high. The moduli are Voigt's averages, an upper bound. Neighbours are counted within 0.4 Å of the sum of their covalent radii but not across four-membered rings, and their means are over the atoms. The mean bond length averages each kind of bond's median. The formation energy is from the elements' crystals and molecules, whose runs had their own cutoff and k-meshes, with no correction. The electrons' responses are plain r²SCAN's. The spectrum is of independent electrons on a finer mesh, with the empty bands raised by HSE06's shift. Tauc's line is fitted where α is 100,000 to 400,000 per cm. The index is at 1550 nm, from that spectrum alone. The index leaves out the defects' absorption, below the Tauc gap or under 0.25 eV in r²SCAN. A nearly gapless cell's index can be a fifth from the others'.", "check_against_measurements": {"summary": "Against measurements on chalcogenide films and glasses, this method's mean error, and its root-mean-square error in a change, were: density 3% low and 4% (32 cases, and 1 with no value); Young's modulus 14% low and 20% (32 cases); index 7% high and 11% (18 cases); dielectric constant κ 4% high and 24% (8 cases, and 2 with no value); Tauc gap 22% low and 29% (27 cases). Over amorphous materials of all sorts, they were 1% high and 2% for 50 bond lengths, and 1% high and 13% for 53 coordination numbers. Between like materials the Tauc gap did no better than predicting no change. There were too few cases to judge dielectric constant κ. No formation energy or thermal conductivity was compared.", "properties": {"density": {"bar": "met", "least_change_taken_as_resolved": "10%"}, "Young's modulus": {"bar": "missed, with an error in a change of 20%, against a bar of 13% and 44% for predicting no change", "least_change_taken_as_resolved": "22%"}, "refractive index": {"bar": "missed, with an error in a change of 11%, against a bar of 3.5% and 22% for predicting no change", "least_change_taken_as_resolved": "13%"}, "mean bond length": {"bar": "missed, with an error in a change of 2.7% among films, against a bar of 2% and 22% for predicting no change", "least_change_taken_as_resolved": "4%"}, "mean coordination number": {"bar": "missed, with an error in a change of 13% (15% among films), against a bar of 10% and 69% for predicting no change", "least_change_taken_as_resolved": "17%"}}, "failed": {"Tauc gap, between like materials": "an error in a change of 29%, against a bar of 9% and 24% for predicting no change"}}, "atoms_in_the_cell": {"As": 42, "Se": 58}, "density_g_per_cm3": 4.439, "youngs_modulus_gpa": 16.73, "mean_coordination": 2.42, "mean_bond_length_angstrom": 2.425, "formation_energy_ev_per_atom": -0.048, "static_dielectric_constant": 9.806, "refractive_index": 2.807, "tauc_gap_ev": 1.619, "bulk_modulus_gpa": 14.452, "shear_modulus_gpa": 6.4, "electronic_dielectric_constant": 7.589, "hse06_gap_between_levels_at_gamma_ev": 1.957, "failures": [], "structure_from_the_learned_potential": {"cubic_cell_side_angstrom": 14.229, "positions_angstrom": {"As": [[8.571, 10.501, 2.628], [11.855, 1.987, 2.855], [2.979, 7.681, 4.05], [9.352, 7.64, 9.467], [4.566, 11.074, 6.8], [8.185, 5.833, 10.723], [5.63, 3.011, 12.766], [2.519, 0.295, 11.238], [8.179, 13.43, 9.611], [0.012, 11.916, 1.426], [9.236, 0.703, 6.444], [7.385, 8.31, 2.687], [0.383, 8.077, 0.417], [12.446, 6.395, 7.446], [12.872, 1.18, 6.456], [5.587, 4.24, 9.205], [2.984, 5.459, 11.708], [3.325, 10.353, 1.872], [2.122, 5.282, 6.29], [3.388, 0.196, 5.384], [1.467, 9.104, 11.111], [1.708, 10.972, 4.765], [6.635, 10.849, 8.167], [11.246, 12.856, 8.502], [5.467, 11.288, 13.733], [12.981, 5.337, 0.509], [6.575, 1.668, 4.476], [11.5, 4.836, 10.443], [2.774, 2.449, 8.121], [13.137, 13.714, 11.924], [7.426, 1.534, 0.781], [13.347, 1.49, 10.416], [10.903, 11.31, 0.004], [8.572, 9.604, 10.705], [11.182, 10.857, 5.457], [5.703, 8.655, 9.033], [0.835, 3.019, 2.341], [2.124, 8.949, 7.744], [9.944, 0.022, 12.882], [3.219, 0.058, 13.656], [9.702, 7.467, 5.473], [9.643, 7.366, 14.05]], "Se": [[7.472, 7.321, 7.989], [0.931, 12.708, 11.109], [0.711, 7.711, 9.29], [11.747, 12.102, 10.758], [3.731, 2.357, 14.117], [9.281, 5.311, 12.831], [3.062, 7.767, 12.389], [12.016, 2.914, 11.826], [2.631, 5.309, 3.926], [10.998, 10.544, 7.849], [13.72, 10.246, 13.952], [13.204, 3.848, 3.687], [10.912, 1.926, 7.666], [14.074, 10.376, 3.322], [13.397, 6.906, 12.904], [6.41, 8.732, 11.316], [10.811, 5.367, 5.964], [10.667, 9.709, 1.811], [4.974, 7.461, 5.392], [8.767, 12.513, 14.116], [10.255, 8.931, 12.317], [9.054, 6.671, 3.286], [3.811, 7.973, 1.811], [5.727, 3.498, 3.179], [9.725, 1.863, 0.186], [1.446, 13.357, 4.432], [8.296, 0.849, 11.368], [1.025, 4.572, 0.506], [1.037, 2.107, 11.745], [4.85, 3.259, 7.131], [9.392, 4.182, 9.448], [11.803, 8.576, 5.028], [5.141, 5.352, 12.787], [7.348, 7.987, 0.304], [13.611, 1.383, 1.29], [5.426, 13.583, 13.036], [6.031, 12.334, 9.949], [5.422, 9.726, 4.978], [13.428, 13.383, 7.646], [7.483, 0.2, 2.806], [13.146, 7.147, 2.103], [5.245, 12.873, 5.375], [2.869, 0.079, 7.725], [11.948, 0.16, 4.499], [5.422, 11.514, 1.919], [13.105, 4.4, 8.662], [7.444, 0.882, 8.071], [3.06, 10.839, 13.734], [4.995, 2.292, 10.536], [3.64, 5.664, 9.378], [0.498, 10.461, 6.809], [8.572, 2.708, 5.293], [2.913, 10.334, 9.597], [1.358, 3.015, 6.236], [7.473, 3.777, 1.649], [0.1, 6.593, 5.895], [8.807, 10.674, 5.061], [12.045, 12.958, 1.417]]}}, "structure_relaxed_by_dft": {"cubic_cell_side_angstrom": 14.245, "positions_angstrom": {"As": [[8.485, 10.382, 2.696], [11.787, 2.443, 2.898], [2.936, 7.542, 3.891], [9.387, 7.663, 9.35], [4.579, 11.039, 6.811], [8.173, 5.883, 10.603], [5.658, 2.865, 12.82], [2.454, 0.264, 11.306], [8.142, 13.417, 9.647], [14.134, 12.029, 1.426], [9.158, 0.829, 6.45], [7.471, 8.079, 2.723], [0.472, 8.373, 0.415], [12.572, 6.291, 7.417], [12.805, 1.305, 6.412], [5.647, 4.049, 9.212], [3.125, 5.435, 11.713], [3.249, 10.143, 1.779], [2.261, 5.24, 6.337], [3.339, 0.182, 5.484], [1.577, 9.056, 11.185], [1.661, 10.974, 4.765], [6.651, 10.839, 8.188], [11.169, 12.938, 8.437], [5.439, 11.246, 13.764], [13.186, 5.486, 0.539], [6.455, 1.844, 4.473], [11.539, 4.906, 10.331], [2.659, 2.377, 8.228], [13.052, 13.769, 11.913], [7.513, 1.551, 0.861], [13.388, 1.583, 10.499], [10.776, 11.359, 0.115], [8.654, 9.634, 10.649], [11.116, 10.807, 5.449], [5.705, 8.665, 9.087], [0.862, 2.964, 2.172], [2.149, 8.995, 7.782], [9.884, 14.145, 12.958], [3.191, 14.208, 13.71], [9.849, 7.283, 5.409], [9.673, 7.303, 13.979]], "Se": [[7.446, 7.353, 7.951], [0.802, 12.757, 11.027], [0.826, 7.687, 9.335], [11.662, 12.179, 10.713], [3.728, 2.263, 14.158], [9.31, 5.303, 12.693], [3.297, 7.745, 12.364], [11.989, 3.045, 11.812], [2.697, 5.149, 3.944], [10.955, 10.59, 7.849], [13.531, 10.385, 13.979], [13.496, 4.015, 3.681], [10.878, 1.968, 7.698], [13.994, 10.478, 3.342], [13.603, 7.06, 12.952], [6.513, 8.74, 11.332], [11.111, 5.226, 5.804], [10.608, 9.695, 1.871], [4.847, 7.446, 5.409], [8.626, 12.586, 0.116], [10.274, 8.977, 12.336], [9.358, 6.625, 3.138], [3.956, 7.792, 1.732], [5.806, 3.681, 3.048], [9.802, 1.816, 0.181], [1.486, 13.352, 4.385], [8.274, 0.803, 11.428], [1.198, 4.658, 0.494], [1.0, 2.066, 11.972], [4.765, 3.028, 7.206], [9.409, 4.244, 9.335], [11.892, 8.537, 5.128], [5.244, 5.226, 12.853], [7.376, 7.817, 0.329], [13.292, 1.765, 1.118], [5.401, 13.539, 13.042], [5.971, 12.325, 9.944], [5.398, 9.669, 4.961], [13.292, 13.396, 7.431], [7.476, 0.294, 2.966], [13.403, 7.303, 2.13], [5.231, 12.929, 5.497], [2.655, 0.018, 7.783], [11.904, 0.449, 4.364], [5.244, 11.487, 1.931], [13.213, 4.307, 8.66], [7.423, 0.903, 8.137], [3.045, 10.784, 13.67], [4.904, 2.193, 10.612], [3.804, 5.596, 9.371], [0.508, 10.534, 6.866], [8.393, 2.886, 5.45], [2.898, 10.408, 9.673], [1.274, 3.058, 6.34], [7.673, 3.803, 1.653], [0.325, 6.72, 6.075], [8.758, 10.419, 5.139], [11.943, 13.038, 1.448]]}}, "run_times": ["melt and quench on a learned NEP in LAMMPS, and an anneal on PET-MAD-S 1.6, 6 runs (100 atoms): 888 to 1,124 s each on 4 vCPUs (AMD EPYC).", "r²SCAN+rVV10 relaxation in VASP, 6 runs (100 atoms): 421 to 1,411 s each on 16 vCPUs (AMD EPYC, Intel Xeon).", "r²SCAN response to a field in VASP, 3 runs (100 atoms): 1,342 to 3,246 s each on 16 vCPUs (AMD EPYC).", "r²SCAN+rVV10 force constants in VASP, 3 runs (100 atoms): 529 to 800 s each on 16 vCPUs (AMD EPYC).", "r²SCAN+rVV10 elastic constants in VASP, 6 runs (100 atoms): 658 to 984 s each on 16 vCPUs (AMD EPYC, Intel Xeon).", "HSE06 levels in VASP, 4 runs (100 atoms): 150 to 220 s each on 16 vCPUs (AMD EPYC).", "r²SCAN optical spectrum in VASP, 4 runs (100 atoms): 362 to 926 s each on 16 vCPUs (AMD EPYC, Intel Xeon).", "r²SCAN response to a field in VASP, with no result: 5,145 s on 16 vCPUs (AMD EPYC)."]}